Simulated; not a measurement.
{"step": "CCCC* → CCC* + C*", "face": "Ru(0001)", "about": "Part of a survey of atoms and small clusters of C, B, Si and P, some with N or O, which a precursor or co-reactant might leave in the thermal atomic layer deposition of Ru on itself. The slab was cut from the crystal at rev-vdW-DF2's lattice (a = 2.711, c = 4.276 Å), and is 6.4 Å thick, with its lowest 50% of atoms held. In rev-vdW-DF2's tests of this slab with Cl, CO and an adatom, a finer k-mesh than the energies' moved an energy of adsorption by up to 0.01 eV (0.5%), a wider cell (where the site was the same) by 0.01 eV (0.6%), and more held layers by 0.07 eV (3.3%), where the percentages are of those energies' mean size.", "method": "Plane-wave PAW DFT in our DFT code. rev-vdW-DF2 made the structures and vibrations, from starts that learned potentials proposed, and r²SCAN+rVV10, optB88-vdW and RPBE are single points on those structures. optB88-vdW is close kin to rev-vdW-DF2, so their agreement shows little, and RPBE has no dispersion, so it binds large fragments too weakly. A star marks what is adsorbed. Each fragment is alone in its cell on a clean face, where a film that grows is crowded and rough. Energies are electronic, with no zero-point energy unless they say so. The slab is Ru64, with its lowest 32 atoms held, in a cell of 1.02 nm² by 22.5 Å, with a dipole correction. Its k-mesh is 2×2 shifted for structures and 3×3 shifted for energies, which are extrapolated from a Gaussian smearing of 0.2 eV. Each energy had a search for lower electronic states. rev-vdW-DF2's also tested for a magnet, and the other methods have spin only where it found one. Wavenumbers are with the slab held still, so by the reduced mass the stretch of a bond to one of its atoms is too low, by up to about half where that atom is much the lighter. Reactants and products are each at their lowest found, and apart, from runs that aren't among those timed here. Atoms count as bonded within 1.22 times the sum of their covalent radii plus 0.1 Å, and hollows of different stacking aren't told apart.", "search": "The learned potential PET-MAD began 18 scans and 40 guesses with the bonds half made, and refined the lowest, which it also tried at 24 other places. Another learned potential climbed from 32 copies of the lowest tops. DFT tried 3 of the lowest paths, and a lower one may exist. Moves between sites and conformers are taken to be faster than the step. One calculator jumped between all these structures, which is the likely cause of any warning on its trajectory's energy.", "known_errors": ["Against 15 barriers of small molecules on Ru, Rh, Ir and NiAl, derived from measurements (three are those of functionals that match molecular beams, one of them RPBE), the mean absolute error was 0.41 eV (46% of the mean size) in rev-vdW-DF2, 0.50 (55%) in r²SCAN+rVV10, 0.35 (39%) in optB88-vdW and 0.16 (18%) in RPBE. On average rev-vdW-DF2 put the 7 from the gas 0.56 eV (77%) too low, the 5 splittings on the surface 0.29 eV (31%) too low and the 3 recombinations 0.28 eV (22%) too high. In rev-vdW-DF2, 29 differences between them of over 0.2 eV (0.87 on average) were 58% off, and 86% had the right sign. So rev-vdW-DF2 missed our pass mark (0.2 eV and 25%, with differences under 50% off and 85% right in sign). RPBE met it. Trends between faces are barely tested. No measured case had a halogen, a precursor or a large ligand, or was on Mo or a silicide.", "No measured case had B, Si, P, a bare cluster or a C–C scission, and the error in an energy of formation grows with each atom.", "A random 162 steps were searched again on PET-MAD alone, about three times as hard and from another seed. In rev-vdW-DF2 its top was over 0.1 eV lower (about 14% of a typical barrier) in 24, and that much higher in 11. Only 10 of the lower ones were converged saddles that lead to the products, and those were at most 0.5 eV lower.", "As a test of the program alone, VASP made r²SCAN+rVV10 single points on the same structures for 1099 steps of smaller fragments without spin. Its barriers differed from our DFT code's by a mean 0.004 eV (0.6% of their mean size), and by at most 0.03."], "outcome": "The top is a saddle that was converged on DFT's forces, with a negative curvature along its mode. DFT relaxations from its two sides gave the structures before and after it. Those could stop at 0.05 eV/Å, so either may be a shelf and no true minimum.", "top_above_the_reactants_eV": {"rev-vdW-DF2": 1.05, "r²SCAN+rVV10": 1.05, "optB88-vdW": 1.07, "RPBE": 1.06, "range": "0.02 eV, 2% of their mean size (0.02 eV without RPBE)"}, "reaction_energy_eV": {"rev-vdW-DF2": -0.69, "r²SCAN+rVV10": -0.84, "optB88-vdW": -0.67, "RPBE": -0.65, "range": "0.19 eV, 27% of their mean size (0.17 eV without RPBE)", "signs": "agree"}, "rates": {"about": "By transition-state theory, at kT/h over the highest in free energy of the top and the two sides, with no tunnelling, diffusion or count of equivalent paths. Where two fragments meet, a constant is per site, and is to be multiplied by both coverages. The adsorbate's atoms vibrate harmonically on a rigid slab, with imaginary modes and those under 50 cm⁻¹ raised to that, which understates the entropy of what is loosely bound.", "°C": [200, 300, 400], "forward": {"rev-vdW-DF2_zero_point_change_to_the_top_eV": -0.04, "rev-vdW-DF2_prefactor_over_the_top_at_300_°C_per_s": "3.3e+12", "log10_rate_constant_per_s": {"rev-vdW-DF2": [1.7, 3.6, 4.9], "r²SCAN+rVV10": [1.8, 3.6, 5.0], "optB88-vdW": [1.5, 3.4, 4.8], "RPBE": [1.6, 3.5, 4.9], "range": [0.3, 0.2, 0.2], "range_without_RPBE": [0.3, 0.2, 0.2]}}, "backward": {"rev-vdW-DF2_zero_point_change_to_the_top_eV": -0.03, "rev-vdW-DF2_prefactor_over_the_top_at_300_°C_per_s": "1.1e+13", "log10_rate_constant_per_s": {"rev-vdW-DF2": [-5.2, -2.0, 0.3], "r²SCAN+rVV10": [-6.8, -3.3, -0.8], "optB88-vdW": [-5.2, -2.0, 0.3], "RPBE": [-4.9, -1.7, 0.5], "range": [1.9, 1.6, 1.3], "range_without_RPBE": [1.6, 1.3, 1.1]}}}, "in_rev-vdW-DF2": {"apart": {"CCCC*": "C to 3 Ru (×2); C to 2 Ru (×2)", "C*": "C to 3 Ru", "CCC*": "C to 3 Ru (×2); C to 1 Ru"}, "along_the_path": {"before": {"eV_against_the_top_on_the_structures_mesh": -0.57, "parting_C3–C4_Å": 1.43, "bonded": "C to 3 Ru (×3); C to 2 Ru"}, "top": {"eV_against_the_top_on_the_structures_mesh": 0.0, "parting_C3–C4_Å": 1.99, "bonded": "C to 3 Ru (×2); C to 2 Ru (×2)"}, "after": {"eV_against_the_top_on_the_structures_mesh": -1.05, "parting_C3–C4_Å": 3.19, "bonded": "C to 3 Ru (×3); C to 2 Ru"}}, "at_the_top": {"bonds_to_the_slab_Å": {"C1–Ru(s)": [1.96, 2.22, 2.27], "C2–Ru(s)": [2.16, 2.27], "C3–Ru(s)": [2.01, 2.19], "C4–Ru(s)": [1.94, 1.96, 2.0]}, "own_bonds_Å": {"C1–C2": 1.34, "C2–C3": 1.39}, "bader_charge_e": -1.42, "bader_charges_e": {"C1": -0.33, "C2": -0.32, "C3": -0.22, "C4": -0.55}, "work_function_eV": {"clean": 5.3, "with_it": 5.42}, "d_band_centre_of_the_bonded_atoms_when_clean_eV": -1.46, "largest_move_of_a_slab_atom_Å": 0.15, "wavenumbers_cm-1": "407i 239 253 290 401 468 471 483 518 557 1030 1503", "structure_Å": "C1 0.00 0.00 1.52; C2 -1.04 -0.80 1.81; C3 -1.70 -2.01 1.60; C4 -0.30 -3.34 1.15; Ru(s) 1.16 0.63 0.08; Ru(s) -0.21 -1.69 0.03; Ru(s) -1.60 0.60 0.11; Ru(s) -3.01 -1.82 0.09; Ru(s) -1.70 -4.17 0.08; Ru(s) 1.16 -4.14 0.10"}}, "run_times": ["a search for a fragment's poses with the learned potential PET-MAD (68 atoms): 303 s on 16 vCPUs (Intel Xeon).", "a search for a step's saddles with the learned potential PET-MAD (68 atoms): 584 s on 16 vCPUs (AMD EPYC).", "rev-vdW-DF2 search for a saddle and its ends in our DFT code, with the learned potential PET-MAD choosing the steps (68 atoms): 715 s on 16 vCPUs (AMD EPYC).", "rev-vdW-DF2 relaxation of a slab in our DFT code (64 atoms): 29 s on 16 vCPUs (AMD EPYC).", "rev-vdW-DF2 single point on a slab in our DFT code, with a search for lower electronic states, 3 runs (64 to 68 atoms): 16 to 552 s each on 16 vCPUs (AMD EPYC, Intel Xeon).", "r²SCAN+rVV10 single point on a slab in our DFT code, with a search for lower electronic states, 2 runs (64 to 68 atoms): 130 to 162 s each on 16 vCPUs (AMD EPYC).", "optB88-vdW single point on a slab in our DFT code, with a search for lower electronic states, 2 runs (64 to 68 atoms): 32 to 68 s each on 16 vCPUs (AMD EPYC, Intel Xeon).", "RPBE single point on a slab in our DFT code, with a search for lower electronic states, 2 runs (64 to 68 atoms): 24 to 34 s each on 16 vCPUs (AMD EPYC).", "searches for saddles and their ends with a learned potential, and not DFT (68 atoms): 15 s on one shared H100.", "rev-vdW-DF2 force constants of an adsorbate by finite differences in our DFT code (68 atoms): 1,142 s on 16 vCPUs (Intel Xeon)."]}